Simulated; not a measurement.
{"formula": "YAuO2", "space_group": "R-3m", "property": "Seebeck coefficient against doping and temperature", "of": {"carriers": "holes"}, "method": {"name": "Boltzmann equation at a constant relaxation time, on r²SCAN's bands with spin–orbit coupling", "program": "The DFT code and BoltzTraP2 26.3.1", "known_error": "In our only tests with gaps over 1 eV in r²SCAN, on three oxides and TiCoSb, whose gaps reach 2.2 eV, it fell short of all 14 measured coefficients, typically by a third."}, "notes": ["BoltzTraP2 interpolated the bands from 486 k-points that symmetry leaves distinct, and misses further points near the edges by about 1 meV.", "Each mass is that of one parabolic band with as many holes and the same conductivity or Seebeck coefficient.", "The values without an axis are for grains of all orientations side by side.", "While one sign of carrier conducts, the coefficient depends on how the relaxation time changes with energy, and not on its length. The second set of values has scattering in proportion to the density of states, which in doped crystals missed measurements by more, nearly always falling short, and sometimes had the wrong sign.", "Doping only moves the Fermi level in the static crystal's bands, which is crude at 10²¹ per cm³. Phonon drag and polarons are left out, and whether the crystal can be so doped or so heated isn't calculated.", "The remaining notes are on the crystal's structure and ground state.", "In our tests on compounds of Rh, Ir, Pd, Pt or Au with oxygen or a halogen, the gap in r²SCAN was typically 30 to 50% narrower than HSE06's, which may itself be too wide.", "With spin–orbit coupling a gap in r²SCAN is usually too narrow, so it needn't be nearer the real one than the gap without."], "caution": "Some of these results are doubtful; see the notes after them.", "values": {"net_doping_per_cm3": [1e+18, 1e+19, 1e+20, 1e+21], "seebeck_coefficient_microvolt_per_K": {"300 K": [697, 499, 306, 147], "600 K": [798, 599, 402, 211], "900 K": [833, 635, 437, 240]}, "seebeck_coefficient_with_scattering_by_density_of_states_microvolt_per_K": {"300 K": [604, 407, 216, 78], "600 K": [751, 553, 358, 190], "900 K": [819, 621, 424, 237]}, "seebeck_coefficient_by_axis_microvolt_per_K": {"a": {"300 K": [700, 503, 310, 151], "600 K": [801, 603, 405, 214], "900 K": [834, 636, 438, 240]}, "c": {"300 K": [651, 453, 258, 80], "600 K": [731, 533, 336, 143], "900 K": [807, 609, 412, 228]}}, "conductivity_over_relaxation_time_1e18_per_ohm_m_s": {"300 K": [0.03, 0.3, 2.9, 24], "600 K": [0.022, 0.22, 2.2, 20], "900 K": [0.019, 0.19, 1.9, 18]}, "conductivity_over_relaxation_time_by_axis_1e18_per_ohm_m_s": {"a": {"300 K": [0.042, 0.42, 4.1, 34], "600 K": [0.031, 0.31, 3.1, 29], "900 K": [0.027, 0.27, 2.7, 26]}, "c": {"300 K": [0.0069, 0.068, 0.65, 4.0], "600 K": [0.0031, 0.03, 0.3, 2.3], "900 K": [0.0021, 0.021, 0.21, 1.8]}}, "fermi_level_below_the_valence_band_top_eV": {"300 K": [-0.14, -0.08, -0.02, 0.06], "600 K": [-0.36, -0.24, -0.12, 0.02], "900 K": [-0.58, -0.4, -0.22, -0.03]}, "conductivity_mass_in_electron_masses": {"300 K": [0.94, 0.94, 0.97, 1.2], "600 K": [1.3, 1.3, 1.3, 1.4], "900 K": [1.5, 1.5, 1.5, 1.6]}, "seebeck_mass_in_electron_masses": {"300 K": [4.8, 4.8, 5.0, 5.9], "600 K": [5.3, 5.3, 5.3, 5.3], "900 K": [4.6, 4.6, 4.6, 4.5]}, "highest_power_factor_over_relaxation_time_1e10_W_per_m_K2_s": {"300 K": 51, "600 K": 89, "900 K": 100}, "doping_at_that_power_factor_per_cm3": {"300 K": 1e+21, "600 K": 1e+21, "900 K": 1e+21}, "seebeck_coefficient_at_that_power_factor_microvolt_per_K": {"300 K": 147, "600 K": 211, "900 K": 240}, "gap_of_these_bands_eV": 2.72}, "structure": {"cell": {"a": 3.556, "c": 18.08}, "sites": [["Y", "3a", 0, 0, 0], ["Au", "3b", 0, 0, 0.5], ["O", "6c", 0, 0, 0.3883]], "relaxed_in": "r²SCAN", "starting_structure": "a calculated one from the Alexandria database"}, "ground_state": {"method": "r²SCAN", "program": "dft", "energy_above_hull_meV_per_atom": 60, "magnetic_order": "none"}, "notes_on_the_results": {"notes": ["The bands have a gap of 2.72 eV, against a gap of 3.02 eV without spin–orbit coupling.", "Within 0.3 eV of their top, the valence bands have maxima at the zone-boundary point k = (0.5, 0, 0.5) (3 valleys) and at the zone-boundary point k = (0, 0, 1.5) (one valley, 0.26 eV lower). Here k is in the reciprocal axes of the conventional cell. Valleys with a barrier of under 15 meV between them count as one.", "The highest power factor is sought among the dopings of 10¹⁷ to 10²¹ per cm³ that give the coefficient the carriers' own sign, and leave the Fermi level within 0.5 eV of the gap. At 300, 600 and 900 K it is still rising at one of those limits."]}, "run_times": {"this_property": ["r²SCAN+SOC single point with band energies (4 atoms, 196 k-points, bands at 66 k-points): 13 s on 4 vCPUs (Intel Xeon).", "r²SCAN+SOC single point with band energies, 2 runs (4 atoms, 196 k-points): 6 s (bands at 189 k-points) and 21 s (bands at 259 k-points) on 16 vCPUs (Intel Xeon).", "BoltzTraP2, band interpolation and Boltzmann transport (4 atoms, 4 bands, 486 irreducible k-points): 7 s on 4 vCPUs (Intel Xeon).", "BoltzTraP2, band interpolation and search for valleys (4 atoms, 4 bands, 486 irreducible k-points): 4 s on 4 vCPUs (Intel Xeon).", "Together these used 8.8 vCPU-minutes."]}}